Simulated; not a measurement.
{"formula": "CoI2", "space_group": "P-3m1", "property": "magnetic ordering temperature, exchange couplings and magnons", "method": {"name": "r²SCAN+U+rVV10 (U = 2.3 eV on Co) fit to collinear orders' energies, with a classical Monte Carlo", "program": "The DFT code and UppASD 6.0.2", "known_error": "On oxides and fluorides with a U it was mostly too low, and came within a quarter of the measured ordering temperature for 7 of 9 in our first test but only 1 of 11 in a second, where it gave 0.1 to 2 times the measured one, and it was far too high for a ferromagnetic iodide."}, "notes": ["These values belong to the calculated collinear order, which may well not be the real one, and another order would have others.", "The couplings are from the energies of collinear orders, with the relaxed crystal held. 16 runs were made, in cells of up to 12 atoms. The k-meshes have 24 to 72 points.", "The Curie–Weiss temperature is much rougher than an ordering temperature, and can have the wrong sign where couplings compete.", "With the same couplings, quantum spins S would have mean-field and Curie–Weiss temperatures (S + 1)/S times as large as these classical ones.", "With a U the couplings and magnons may still be too strong. Classical spins order too low, which can hide that in the temperature.", "The values leave out spin–orbit coupling.", "The remaining notes are on the crystal's structure and ground state.", "In our tests on five chlorides and bromides, the gap in r²SCAN with a U was up to 1.5 eV too narrow.", "With spin–orbit coupling a gap in r²SCAN+U+rVV10 is usually too narrow, so it needn't be nearer the real one than the gap without.", "r²SCAN+U+rVV10 can choose the wrong magnetic order, or give one to a crystal that really has none."], "caution": "Some of these results are doubtful; see the notes after them.", "values": {"neel_temperature_K": null}, "structure": {"cell": {"a": 4.039, "c": 6.642}, "sites": [["Co", "1a", 0, 0, 0], ["I", "2d", "1/3", "2/3", 0.2357]], "relaxed_in": "r²SCAN+U+rVV10 (U = 2.3 eV on Co)", "starting_structure": "a calculated one from the Materials Project"}, "measured": ["The measured magnetic order is antiferromagnetic, in a helical pattern, by neutron diffraction, at low temperature (quoted by McGuire, arXiv:1704.08225, 2017).", "The measured Néel temperature is 11 K (quoted by McGuire, arXiv:1704.08225, 2017).", "A real order can be non-collinear, or repeat over a longer distance than any of the few arrangements that are calculated."], "ground_state": {"method": "r²SCAN+U+rVV10", "program": "dft", "energy_above_hull_meV_per_atom": 0, "magnetic_order": "antiferromagnetic"}, "notes_on_the_results": {"notes": ["The fit is too poor for any of the figures below to be given as a value. Such a misfit comes from couplings of more than two spins, from orbitals that are filled differently in different orders, or from longer couplings than could be fitted.", "They are fitted to E = −Σ J e·e over pairs of unit vectors, so a positive J favours parallel spins. There are 5 couplings, out to 8.1 Å, which take in those of longer bonds. Of the couplings, 2 are too small to tell from none, and taken as none. The fit misses the energies by 0.66 meV per spin, where those energies span 5.3 meV per spin. The spins are Co 3.0 μB, by the orders' net moments.", "The chief couplings in meV, each with the first atom's number of such neighbours and how their spins lie: Co–Co +0.53 (6 at 4.04 Å, parallel), −0.31 (12 at 7.77 Å, opposed), −0.89 (6 at 8.08 Å, parallel).", "All of one atom's couplings add up to: Co +1.52 meV. In such a sum each counts as positive where it favours this order. In the model, parallel spins lie 3.7 meV per spin above this order, with the structure held.", "Cooled in UppASD, the model ends in a spiral or canted state, 1.7 meV per spin below this order. That gain is 69.5% of the cooled state's energy. In that state the Co–Co pairs at 7.77 Å that are opposed in this order have a mean cosine of −0.47, and the Co–Co pairs at 8.08 Å that are parallel in this order have a mean cosine of −0.33.", "In a classical Monte Carlo (UppASD) the cooled state orders at 11 K, against 19 K in mean field. That state isn't the collinear order that was calculated. The Curie–Weiss temperature is −23 K."]}, "run_times": {"this_property": ["r²SCAN+U+rVV10 single point, 16 runs (spin-polarised): from 7 s (6 atoms, 48 k-points) to 23 s (12 atoms, 24 k-points) on 4 vCPUs (AMD EPYC), summing to 4.4 min.", "UppASD, classical Heisenberg Monte Carlo temperature scan with the model's ground state (2 spins and 24 couplings per cell, supercells of some thousands of spins): 27 s on 16 vCPUs (AMD EPYC).", "Together these used 25 vCPU-minutes."]}}